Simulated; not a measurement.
{"material": "amorphous Ta₆₄Ti₁₃Zr₁₂Si₁₁ oxide", "family": "amorphous high-κ oxides", "design": {"base": "Ta", "second": "Zr", "second_percent": 12, "third": "Ti", "third_percent": 13, "fourth": "Si", "fourth_percent": 11, "nitrogen": 0}, "nominal_atomic_percent": {"O": 69.88, "Si": 3.31, "Ta": 19.28, "Ti": 3.92, "Zr": 3.61}, "method": "One cell of this glass, which learned potentials quenched from the melt and DFT then relaxed. One cell's values scatter about the glass's. Springs kept the hot anions from pairing. So fast a quench leaves more disorder than a real glass has, and the composition may really crystallise or unmix. VASP then calculated the cells in r²SCAN+rVV10 at one k-point, without spin. A cell counts as relaxed if no force is over 0.15 eV/Å. A learned potential proposes how the ions follow a strain or a field, and directions in which it slides are pinned. That can leave one cell's modulus a fifth too high. The moduli are Voigt's averages, an upper bound. Neighbours are counted within 1.32 times the cation's usual distance to its three nearest anions, and their means are over the cations. The mean bond length averages each kind of bond's median. The formation energy is from the elements' crystals and molecules, whose runs had their own cutoff and k-meshes, with no correction. The electrons' responses are plain r²SCAN's. The spectrum is of independent electrons on a finer mesh, with the empty bands raised by HSE06's shift. Tauc's line is fitted where α is 30,000 to 200,000 per cm, and no gap is given where it ends well below the cells' lowest transitions. The index is at 633 nm, from ε∞ in a finite field, with that spectrum's dispersion.", "check_against_measurements": {"summary": "Against measurements on dense films and bulk glasses of oxides and oxynitrides, this method's mean error, and its root-mean-square error in a change, were: density 1% low and 5% (45 cases); Young's modulus 18% low and 21% (29 cases); index 1% high and 3% (34 cases); dielectric constant κ 3% low and 37% (76 cases); Tauc gap 13% low and 23% (31 cases, and 1 with no value). Over amorphous materials of all sorts, they were 1% high and 2% for 50 bond lengths, and 1% high and 13% for 53 coordination numbers. No formation energy or thermal conductivity was compared.", "properties": {"density": {"bar": "met", "least_change_taken_as_resolved": "12%"}, "Young's modulus": {"bar": "missed, with an error in a change of 21% (23% among films), against a bar of 11% and 64% for predicting no change", "least_change_taken_as_resolved": "26%"}, "refractive index": {"bar": "missed, with an error in a change of 4.1% among films, against a bar of 3.5% and 19% for predicting no change", "least_change_taken_as_resolved": "7%"}, "dielectric constant κ": {"bar": "missed, with an error in a change of 37% (45% among films), against a bar of 15% and 90% for predicting no change", "least_change_taken_as_resolved": "57%"}, "Tauc gap": {"bar": "missed, with an error in a change of 23%, against a bar of 9% and 39% for predicting no change", "least_change_taken_as_resolved": "26%"}, "mean bond length": {"bar": "missed, with an error in a change of 2.7% among films, against a bar of 2% and 22% for predicting no change", "least_change_taken_as_resolved": "4%"}, "mean coordination number": {"bar": "missed, with an error in a change of 13% (15% among films), against a bar of 10% and 69% for predicting no change", "least_change_taken_as_resolved": "17%"}}}, "atoms_in_the_cell": {"O": 72, "Si": 3, "Ta": 20, "Ti": 4, "Zr": 4}, "density_g_per_cm3": 6.085, "youngs_modulus_gpa": 82.597, "mean_coordination": 5.581, "mean_bond_length_angstrom": 1.956, "formation_energy_ev_per_atom": -3.1, "static_dielectric_constant": 15.258, "refractive_index": 2.012, "tauc_gap_ev": 4.57, "bulk_modulus_gpa": 57.269, "shear_modulus_gpa": 32.787, "electronic_dielectric_constant": 3.892, "hse06_gap_between_levels_at_gamma_ev": 4.492, "failures": [], "structure_from_the_learned_potential": {"cubic_cell_side_angstrom": 11.544, "positions_angstrom": {"O": [[6.974, 9.831, 6.569], [0.509, 7.656, 7.152], [4.927, 0.571, 0.924], [6.929, 2.211, 2.186], [4.58, 1.63, 5.114], [2.829, 4.431, 0.414], [4.089, 7.009, 1.799], [2.079, 6.2, 4.655], [3.865, 11.074, 10.069], [10.179, 1.861, 2.681], [1.144, 2.778, 9.035], [1.527, 10.234, 11.31], [5.486, 7.735, 3.702], [10.775, 6.265, 5.409], [4.316, 10.373, 6.332], [0.625, 2.981, 0.971], [9.484, 6.533, 0.288], [4.214, 8.743, 8.986], [5.704, 4.957, 8.829], [2.883, 1.594, 1.947], [9.291, 6.512, 3.26], [3.113, 8.345, 3.671], [4.244, 3.109, 10.195], [10.911, 0.67, 0.296], [6.157, 2.394, 8.585], [9.014, 8.502, 1.888], [11.419, 9.195, 9.507], [11.025, 0.679, 9.332], [8.327, 11.303, 1.488], [11.321, 5.484, 1.869], [7.474, 6.564, 4.908], [3.754, 1.055, 7.757], [6.838, 8.331, 10.481], [1.141, 3.578, 3.34], [9.082, 4.051, 1.297], [5.81, 10.736, 8.616], [10.254, 3.995, 4.16], [0.249, 7.899, 3.301], [11.309, 10.645, 2.738], [3.712, 6.533, 7.621], [6.534, 8.873, 1.823], [3.794, 3.653, 7.341], [9.082, 7.996, 7.307], [7.668, 4.16, 3.837], [8.106, 8.859, 4.45], [8.998, 5.139, 6.68], [5.078, 10.518, 3.447], [10.936, 10.171, 7.23], [10.475, 3.333, 10.635], [1.889, 7.787, 10.212], [6.975, 6.024, 2.125], [6.703, 10.769, 11.168], [1.059, 9.164, 5.406], [6.338, 7.108, 7.119], [9.379, 10.095, 10.619], [2.881, 10.155, 2.045], [8.465, 11.141, 8.248], [2.407, 5.237, 9.304], [6.586, 0.82, 6.647], [2.341, 11.307, 4.434], [1.983, 10.05, 7.775], [5.767, 4.277, 0.711], [0.055, 8.224, 0.536], [10.303, 5.732, 9.306], [3.674, 4.702, 2.769], [6.119, 3.874, 6.326], [1.998, 1.394, 11.007], [7.782, 4.539, 10.303], [7.002, 2.086, 11.021], [4.715, 5.701, 5.192], [4.461, 9.328, 0.365], [4.379, 6.443, 10.752]], "Si": [[0.851, 8.894, 10.781], [7.001, 11.108, 7.554], [0.739, 9.307, 7.032]], "Ta": [[10.174, 10.638, 8.975], [4.556, 8.961, 2.318], [2.396, 3.323, 1.922], [5.226, 5.575, 7.114], [0.28, 1.971, 10.58], [10.548, 7.235, 1.775], [8.961, 5.233, 4.794], [4.136, 11.399, 4.796], [3.796, 6.393, 3.786], [11.001, 3.69, 2.466], [5.33, 2.315, 6.849], [10.14, 0.242, 1.859], [7.468, 7.627, 3.087], [5.403, 9.511, 10.283], [6.697, 0.895, 0.795], [9.458, 4.921, 10.799], [7.312, 4.092, 1.984], [3.705, 10.798, 8.163], [2.886, 3.524, 8.999], [7.609, 8.148, 6.17]], "Ti": [[6.09, 3.505, 9.966], [3.278, 6.969, 9.412], [0.692, 7.252, 5.029], [4.31, 5.449, 0.727]], "Zr": [[1.472, 9.757, 3.413], [10.312, 6.469, 7.498], [8.027, 9.323, 0.252], [3.019, 11.481, 0.386]]}}, "structure_relaxed_by_dft": {"cubic_cell_side_angstrom": 11.388, "positions_angstrom": {"O": [[7.216, 9.677, 6.643], [0.473, 7.443, 7.123], [4.895, 0.444, 0.927], [6.76, 2.047, 2.19], [4.515, 1.876, 4.974], [3.105, 4.536, 0.499], [3.947, 7.008, 1.877], [2.026, 6.136, 4.657], [3.933, 11.029, 9.968], [10.11, 1.92, 2.32], [0.873, 2.933, 8.819], [1.626, 10.016, 10.959], [5.399, 7.704, 3.799], [10.502, 6.317, 5.272], [4.237, 10.188, 6.339], [0.943, 3.018, 0.732], [8.868, 6.842, 0.179], [3.906, 8.75, 8.851], [5.653, 4.866, 8.848], [2.841, 1.584, 1.821], [9.04, 6.374, 3.036], [3.05, 8.336, 3.761], [4.373, 2.807, 10.088], [11.182, 0.522, 0.257], [6.267, 2.249, 8.344], [8.913, 8.573, 1.99], [11.348, 9.128, 9.067], [10.741, 0.805, 9.17], [8.362, 11.117, 1.341], [10.878, 5.519, 1.14], [7.494, 6.346, 4.96], [3.562, 1.19, 7.793], [6.672, 8.07, 10.187], [1.099, 3.888, 2.963], [8.737, 4.143, 1.337], [5.704, 10.534, 8.494], [10.215, 4.106, 3.67], [0.211, 7.784, 3.186], [11.226, 10.604, 2.887], [3.487, 6.391, 7.694], [6.42, 8.597, 1.726], [3.778, 3.636, 7.344], [8.929, 7.522, 7.371], [7.578, 3.921, 3.923], [7.871, 8.692, 4.43], [9.226, 4.615, 6.537], [5.137, 10.447, 3.442], [10.517, 10.015, 7.027], [10.274, 3.323, 11.017], [1.632, 7.422, 10.082], [6.426, 5.809, 2.283], [6.626, 10.441, 11.012], [0.922, 9.062, 5.482], [6.092, 7.129, 7.128], [9.222, 9.842, 10.283], [2.824, 10.105, 2.068], [8.229, 0.045, 8.117], [2.561, 4.708, 9.422], [6.139, 0.613, 6.314], [2.583, 11.305, 4.514], [1.796, 10.077, 7.665], [5.842, 4.145, 0.514], [11.204, 8.3, 0.361], [10.347, 5.613, 9.366], [3.827, 4.616, 2.908], [6.114, 3.963, 6.32], [2.12, 1.509, 10.402], [7.828, 4.44, 10.053], [7.076, 1.909, 10.83], [4.623, 5.694, 5.289], [4.321, 9.191, 0.385], [4.422, 6.525, 10.683]], "Si": [[0.792, 8.749, 10.475], [6.817, 11.016, 7.434], [0.516, 9.13, 7.22]], "Ta": [[9.855, 10.654, 8.724], [4.455, 8.915, 2.333], [2.576, 3.391, 1.914], [5.076, 5.506, 7.185], [0.246, 2.086, 10.369], [10.358, 7.316, 1.768], [8.939, 5.007, 4.699], [4.408, 11.376, 4.887], [3.763, 6.362, 3.841], [10.847, 3.706, 1.905], [5.214, 2.428, 6.739], [10.168, 0.193, 1.727], [7.326, 7.488, 3.089], [5.246, 9.277, 10.123], [6.683, 0.732, 0.76], [9.297, 5.088, 10.84], [7.055, 3.932, 2.087], [3.548, 10.596, 8.1], [2.885, 2.885, 8.971], [7.517, 7.91, 6.203]], "Ti": [[6.162, 3.321, 9.825], [3.036, 6.457, 9.458], [0.643, 7.213, 4.998], [4.585, 5.543, 0.798]], "Zr": [[1.564, 9.838, 3.637], [10.263, 6.093, 7.454], [7.958, 8.919, 0.125], [2.977, 11.365, 0.339]]}}, "run_times": ["melt and quench on the learned potential PET-MAD-S 1.6 (with VASP's single points, to correct its pressure), 6 runs (96 to 103 atoms): 8,148 to 10,042 s each on 4 vCPUs (AMD EPYC).", "r²SCAN+rVV10 relaxation in VASP, 6 runs (96 to 103 atoms): 661 to 2,785 s each on 16 vCPUs (AMD EPYC).", "r²SCAN response to a field in VASP, 4 runs (96 to 103 atoms): 1,202 to 3,145 s each on 16 vCPUs (AMD EPYC, Intel Xeon).", "r²SCAN+rVV10 force constants in VASP, 4 runs (96 to 103 atoms): 461 to 977 s each on 16 vCPUs (AMD EPYC, Intel Xeon).", "r²SCAN+rVV10 elastic constants in VASP, 6 runs (96 to 103 atoms): 954 to 2,408 s each on 16 vCPUs (AMD EPYC).", "HSE06 levels in VASP, 4 runs (96 to 103 atoms): 200 to 429 s each on 16 vCPUs (AMD EPYC, Intel Xeon).", "r²SCAN optical spectrum in VASP, 4 runs (96 to 103 atoms): 536 to 1,456 s each on 16 vCPUs (AMD EPYC, Intel Xeon)."]}